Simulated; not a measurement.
{"formula": "BiSe2", "space_group": "C2/m", "property": "band gap's change with temperature", "method": {"name": "the non-adiabatic theory of Allen, Heine and Cardona, with r²SCAN's electrons and harmonic phonons from displaced atoms in a supercell", "program": "VASP 6.6.1, with our DFT code for the Born charges, the electronic permittivity and the expansion's effect on the gap; UPET 0.3.1 for the learned potentials; phonopy 4.13.0 to test the phonons; and our own scripts for the force constants, the longest polar waves, Fröhlich's estimate and the expansion", "known_error": "In our tests on tetrahedral group IV, III–V and II–VI semiconductors, 12 slopes near 300 K were typically 12% off measurement, mostly too gentle, and 15 zero-point shifts 40% off (most against the values in Miglio et al., arXiv:2011.12765), mostly too large in size, but other crystals may err far more: in LiH the method missed nearly all of the gap's measured fall from 0 to 300 K."}, "notes": ["The thermal expansion is by the quasi-harmonic approximation to first order, in the learned potential PET-OMAD, on a structure that the potential relaxed and DFT didn't. Its strains are put on the cell that is given, and DFT gives their effect on the gap.", "That expansion may be far off, as the learned potential that gives it has no dispersion, which layers, chains and molecules need.", "The phonons were calculated in one supercell, of 72 atoms and with one wave vector for its electrons, and interpolated to a mesh of 20×20×6, with a correction for longer polar waves.", "With Bi, spin–orbit coupling can change an edge and its shift.", "Each shift, and each change of the cell, is from the static crystal, whose atoms are at rest. A band edge's shift is positive upward in energy. The edges' wave vectors are the ground state's, and a real or warm crystal may order its valleys otherwise. Excitons, spin–orbit coupling and the phonons' anharmonicity are left out.", "The vibrations are calculated without rVV10, in the cell that was relaxed with it.", "In our tests on layered HfS₂ and MoSe₂, the gap's fall from 0 to 300 K at a fixed lattice was a fifth and a half of the measured one (PMC9502516 and PMC8978178), and the expansion made both misses larger.", "Fröhlich's binding, αħω, is what the field of the polar phonons alone would give a carrier at its band edge, and is only for comparison. Its mass is the square of the mean of √m over directions and over the edge's bands, a polar phonon's energy from the edge.", "A band edge's k is in the reciprocal vectors of the cell that is given.", "The remaining notes are on the crystal's structure and ground state.", "The ground state's two gaps alone don't show whether spin–orbit coupling has inverted the bands.", "Without spin–orbit coupling, the gap in r²SCAN+rVV10 of a compound of Pb, Bi or Po can be far wider than the real one, as it is in PbTe and Bi₂Te₃.", "With spin–orbit coupling a gap in r²SCAN+rVV10 is usually too narrow, unless the bands are inverted, so it needn't be nearer the real one than the gap without."], "caution": "Some of these results are doubtful; see the notes after them.", "values": {"slope_at_300_K_meV_per_K": null, "zero_point_shift_meV": null, "shift_at_300_K_meV": null}, "structure": {"cell": {"a": 16.75, "b": 4.163, "c": 12.068, "beta": 127.48}, "sites": [["Bi", "4i", 0.1102, 0, 0.3941], ["Bi", "4i", 0.1988, 0, 0.0945], ["Se", "4i", 0.1551, 0, 0.8367], ["Se", "4i", 0.2895, 0, 0.6558], ["Se", "4i", 0.4152, 0, 0.4567], ["Se", "4i", 0.4635, 0, 0.0591]], "relaxed_in": "r²SCAN+rVV10", "starting_structure": "a calculated one from the Materials Project"}, "ground_state": {"method": "r²SCAN+rVV10", "program": "our DFT code", "energy_above_hull_meV_per_atom": 15, "band_gap_eV": 0.94, "band_gap_with_spin_orbit_eV": 0.48, "magnetic_order": "none"}, "notes_on_the_results": {"notes": ["No value is given.", "In r²SCAN a phonon branch is imaginary or nearly so between the wave vectors that were calculated.", "Either the crystal is close to a distortion or the interpolation fails, and harmonic averages can't be trusted.", "The run's numbers follow all the same, and may be far off.", "At a fixed lattice, zero-point motion moves the valence edge (at a point near k = (1, 0.27, −0.48)) by +22 meV and the conduction edge (at a point near k = (0.83, 0.27, −0.6)) by −44, and so the gap by −66.", "At 300 K these are +34, −121 and −155 meV.", "For comparison, the long-range field of polar phonons alone would bind a hole by 11 meV (α = 0.71, with ⟨√m⟩² = 0.3 electron masses), and an electron by 11 meV (α = 0.67, with ⟨√m⟩² = 0.26 electron masses).", "That is Fröhlich's αħω, with ε∞ = 15.0, ε₀ = 50.0 and a mean polar phonon of 16 meV.", "The phonons' mean energy is 14 meV.", "The atoms' root mean square displacements along one axis at 0 and 300 K are, in pm: Se 4.7 and 13.0; Bi 4.0 and 14.1.", "The expansion changes the volume by +0.19% at 0 K and +0.97% at 300 K, by which temperature it has changed a by +0.31%, b by +0.59% and c by +0.11%.", "That would move the gap by 0 meV at 0 K and +10 meV at 300 K, with a slope of +0.030 meV/K.", "At a fixed lattice, the gap changes by −0.396 meV/K near 300 K.", "With that expansion, which is itself unsure, the gap's shifts at 0 and 300 K would be −66 and −145 meV, with a slope of −0.366 meV/K.", "None of these shifts is settled.", "Halving that mesh moves the shifts at 0 and 300 K by 12 and 12 meV, and the slope by 0.00 meV/K.", "Another valley lies close to the conduction edge, and may shift differently.", "The valence edge's shift was taken 0.09 Å⁻¹ from it, at the nearest point that the sums' meshes hold, which makes it less sure.", "The conduction edge's shift was taken 0.05 Å⁻¹ from it, at the nearest point that the sums' meshes hold, which makes it less sure.", "Some phonons come out imaginary or next to zero from the interpolation, and the imaginary ones are left out.", "In VASP's runs for the vibrations, the gap between the wave vectors of the ground state's edges is 0.96 eV before any shift.", "The modes that slide and bend the layers are therefore rough, and so is the slope, which they feed."]}, "run_times": {"this_property": ["Our DFT code, r²SCAN single point (12 atoms, 81 k-points): 14 s on 4 vCPUs (AMD EPYC).", "Our DFT code, r²SCAN DFPT permittivity and Born charges with their ground state (12 atoms, 81 k-points, 576-point k-mesh for the field's response in a reduced basis): 15 min on 16 vCPUs (Intel Xeon).", "The learned potential PET-OMAD, relaxation, and quasi-harmonic phonons in supercells (12-atom unit cell): 2.4 min on 4 vCPUs (AMD EPYC).", "Our DFT code, r²SCAN+rVV10 single point, 4 runs (12 atoms, 120 k-points): 7 to 10 s each on 16 vCPUs (AMD EPYC), summing to 34 s.", "Our DFT code, r²SCAN+rVV10 single point with band energies, 4 runs (12 atoms, 36 k-points): from 8 s (bands at 40 k-points) to 12 s (bands at 64 k-points) on 16 vCPUs (AMD EPYC), summing to 38 s.", "Our DFT code, r²SCAN+rVV10 single point with band energies, 6 runs (12 atoms, 36 k-points): from 10 s (bands at 1 k-point) to 14 s (bands at 22 k-points) on 4 vCPUs (AMD EPYC), summing to 75 s."]}}